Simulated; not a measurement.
{"formula": "Cu3AsSe4", "space_group": "P-43m", "property": "relaxed structure and formation energy", "method": {"name": "r²SCAN", "program": "dft", "known_error": "On compounds other than oxides and halides in our tests, it missed measured formation enthalpies by 0.06 eV per atom and volumes by 1.6% on average. Its competing phases and elements may have used any of our builds. Put on one zero, their energies agreed within 0.13 meV per atom in nine of ten, but about one magnetic run in fifty ended in another state."}, "notes": ["A learned potential took the relaxation's first steps, and DFT finished it. No distortion of lower symmetry was looked for, except any that an order of spins or orbitals brings, so the crystal may be unstable against one.", "The hull is built from a list of measured and predicted phases of these elements, in the same method. Most of those were relaxed by a learned potential and then loosely by DFT, which in a few left the potential's cell as it was.", "In our tests the cohesive energies of 22 transition metals missed by 0.4 eV per atom on average, and a compound carries its elements' errors in proportion.", "The states at the Fermi level are averaged over about 0.1 eV.", "The formation energy is relative to fcc Cu, black As (not its usual form) and trigonal Se."], "values": {"formation_energy_eV_per_atom": -0.185, "energy_above_hull_meV_per_atom": 9, "cohesive_energy_eV_per_atom": 3.27, "band_gap_eV": 0.0, "states_at_fermi_level_per_eV_per_atom": 0.32, "unenhanced_sommerfeld_coefficient_mJ_per_K2_per_mol_of_atoms": 0.74, "density_g_per_cm3": 5.63, "volume_Å3_per_atom": 21.45, "magnetic_order": "none", "dimensions_of_bonding": 3, "is_polar": false, "nearest_neighbours_Å": {"Cu–Se": 2.38, "As–Se": 2.48}, "neighbours": {"Cu": "4 Se at 2.38 Å [CuSe₄ tetrahedron]", "As": "4 Se at 2.48 Å [AsSe₄ tetrahedron]", "Se": "3 Cu at 2.38 Å and 1 As at 2.48 Å"}, "shortest_distances_of_other_pairs_Å": {"Cu–Cu": 3.93}, "lowest_mixture_of_other_formulas": [{"formula": "CuSe", "space_group": "P-3m1", "share_of_atoms": 0.667, "formation_energy_eV_per_atom": -0.203, "structure_is_from": "our own calculations"}, {"formula": "As2Se3", "space_group": "P2_1/c", "share_of_atoms": 0.208, "formation_energy_eV_per_atom": -0.141, "structure_is_from": "the Materials Project"}, {"formula": "CuAsSe", "space_group": "Pnma", "share_of_atoms": 0.125, "formation_energy_eV_per_atom": -0.172, "structure_is_from": "the Materials Project"}], "energy_above_that_mixture_meV_per_atom": 1}, "measured": ["Measured on Cu3AsSe4 (I-42m): band gap 0.88 eV (298 K).", "Measured on Cu3AsSe4 (I-42m): density 5.61 g/cm³.", "Measured on Cu3AsSe4 (sphalerite): density 5.61 g/cm³ (experimental).", "Measured on Cu3AsSe4 (I-42m): formation enthalpy -150 kJ/mol (at 298 K, by electromotive force measurements).", "Measured on Cu3AsSe4 (I-42m): formation enthalpy -0.2037 eV/atom (298 K, EMF)."], "structure": {"cell": {"a": 5.557}, "sites": [["Cu", "3c", 0, 0.5, 0.5], ["As", "1a", 0, 0, 0], ["Se", "4e", 0.258, 0.258, 0.258]], "relaxed_in": "r²SCAN", "before_relaxation": {"source": "a calculated one from the Open Quantum Materials Database", "space_group": "P-43m", "cell": {"a": 5.601}, "sites": [["Cu", "3c", 0, 0.5, 0.5], ["As", "1a", 0, 0, 0], ["Se", "4e", 0.2591, 0.2591, 0.2591]]}}, "notes_on_the_results": {"notes": ["Through its 4 Se, Cu shares corners with 8 Cu (Cu–Se–Cu 111°) and 4 As. Through its 4 Se, As shares corners with 12 Cu.", "The crystal lies 9 meV per atom above another structure of this formula, one from the Materials Project in space group I-42m. That structure has a formation energy of −0.194 eV per atom and 21.4 Å³ per atom, and is listed with 8 atoms in its primitive cell. On its own mesh of k-points, that structure's gap is zero in r²SCAN. The Materials Project or the COD lists a sample in that space group.", "The CuAsSe in the mixture lies 3 meV per atom below a measured form, which is in space group Pbcn (COD 1528199).", "No lower state came from starting with parallel spins. The first, coarse run had moments, which died in the relaxation."]}, "run_times": {"relaxation_and_ground_state": ["The learned potential PET-MAD, first guess at the structure, which DFT may not use (8 atoms): 14 s on 4 vCPUs (AMD EPYC).", "r²SCAN single point, 5 runs (8 atoms): from 8 s (256 k-points, light settings) to 18 s (54 k-points, spin-polarised) on 4 vCPUs (AMD EPYC), summing to 65 s.", "r²SCAN relaxation, 2 runs (8 atoms, 256 k-points, spin-polarised, 2 steps): 9 to 10 s each on 16 vCPUs (AMD EPYC).", "r²SCAN single point with band energies (8 atoms, 256 k-points, bands at 68 k-points): 21 s on 4 vCPUs (AMD EPYC).", "Together these used 12 vCPU-minutes."]}}